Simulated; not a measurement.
{"material": "amorphous MgTiO₃ on GaN", "family": "amorphous insulators on GaN and silicon carbide", "design": {"channel": "GaN", "host": "Mg", "guest": "Ti", "share": 0.5, "nitrogen": 0}, "what": "band alignment of amorphous MgTiO₃ on GaN(0001)", "method": "The line-up is the mean of 10 stacks in r²SCAN, and the insulator's edges are the median of 6 vibrating cells in dielectric-dependent PBE0. All were quenched with the learned potential PET-MAD. The channel's edges are HSE06's, with spin–orbit coupling. The code is our DFT code, but for the channel's lattice and spin–orbit shift and the permittivity, which are VASP's. The interfaces are abrupt, with no interlayer. A stack has a gap if r²SCAN gives it over 0.3 eV at its one k-point. The others are averaged in, and the barriers are unsound if they are the majority. The optical permittivity is from r²SCAN in VASP.", "check_against_measurements": {"summary": "Barriers for holes were compared with 18 photoemission values from three groups, mostly of simple oxides on GaN. A change of insulator within one group's values was 0.63 eV off, against 1.03 eV for predicting no change, but among the metal oxides alone it was hardly better than predicting no change. Barriers for electrons failed the same check (1.6 eV off, no better than no change), and oxynitrides, the interface's own dipole and the other properties are unchecked.", "properties": {"barrier for holes": {"bar": "missed, with an error in a change of 0.63 eV, where 0.5 was allowed and predicting no change gives 1.03", "least_change_taken_as_resolved": "0.65 eV"}}, "failed": {"barrier for electrons": "an error in a change of 1.63 eV, against a bar of 0.50 and 1.60 for predicting no change"}}, "known_limit": "Against 12 measured cases on GaN and SiC, ten of this method's conduction edges were within about 0.8 eV, as often high as low. MgO's was about 3 eV too low, and that of an oxide of Al and Ti 1.5 eV too high. So a change in the barrier for electrons between insulators was no better than predicting none.", "caveats": ["By our own rule, a cell is partly crystallised if its cations' strongest Bragg peak is over half a perfect crystal's. Glassy ones have 0.15 to 0.4 of it, and some lie between.", "The hybrid's gaps of these glasses can miss those of real films by about 2 eV either way. Silica's is 9.9 eV against a measured 8.9 (Afanas'ev and Stesmans, 2000), and MgO's barriers on GaN are 2.3 eV for holes and 0.1 for electrons, against a measured 1.2 and 2.8 (Supardan and colleagues, 2019)."], "against_photoemission": "This very pair wasn't compared. In the check's MgO on GaN, the insulator's conduction edge over the channel's valence edge is 2.91 eV below one group's measured value, and the barrier for holes is 1.12 eV above one group's measured value. In the check's TiO₂ on GaN, the insulator's conduction edge over the channel's valence edge is 0.53 eV above one group's measured value, and the barrier for holes is 0.34 eV above one group's measured value. This design may miss by another amount.", "percent_of_stacks_with_a_gap": 100.0, "channel_gap_ev": 3.154, "values": {"electron_barrier_ev": 0.886, "hole_barrier_ev": 1.194, "insulator_gap_ev": 5.235, "density_g_cm3": 3.357, "optical_permittivity": 3.924}, "standard_errors_of_sampling": {"electron_barrier_ev": 0.085, "hole_barrier_ev": 0.08, "insulator_gap_ev": 0.089, "density_g_cm3": 0.037, "optical_permittivity": 0.08}, "partly_crystallised_but_counted_with_the_rest": {"stacks": "0 of 10", "cells_of_the_glass": "0 of 6"}, "definitions": "The barrier for holes is the channel's valence edge less the insulator's, and that for electrons is the insulator's conduction edge less the channel's. By our own rule, the glass's valence edge passes over one filled level for every 20 anions, which in oxides usually puts it 0.2 to 0.7 eV under the highest, and with nitrogen can put it further. Its conduction edge passes over up to as many empty levels that are spread over fewer than ten atoms.", "run_times": ["r²SCAN and HSE06 on the channel's crystal in our DFT code (4 atoms): 11 s on 16 vCPUs (Intel Xeon).", "melt, quench and vibrations of the glass with PET-MAD, 6 runs (115 atoms): 2,374 to 3,459 s each on 4 vCPUs (AMD EPYC).", "r²SCAN relaxation of the glass in our DFT code, 6 runs (115 atoms): 113 to 442 s each on 16 vCPUs (AMD EPYC, Intel Xeon).", "levels of the glass in our DFT code, once with HSE06 and twice with dielectric-dependent PBE0, 6 runs (115 atoms): 313 to 863 s each on 16 vCPUs (AMD EPYC, Intel Xeon).", "melt and quench of the insulator on the channel with PET-MAD, 10 runs (297 atoms): 1,488 to 5,029 s each on 16 vCPUs (AMD EPYC, Intel Xeon).", "r²SCAN relaxation of the stack in our DFT code, 10 runs (387 atoms): 340 to 1,315 s each on 16 vCPUs (AMD EPYC, Intel Xeon)."]}